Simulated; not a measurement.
{"formula": "NiPdGe2", "space_group": "P2_1/m", "property": "orbital make-up of the electronic states", "method": {"name": "r²SCAN, with Löwdin's projections of the states", "program": "our DFT code", "known_error": "In our tests on 61 crystals, our DFT code and VASP agreed within 0.05 eV on a centre and 1 point on a share nine times in ten, but another choice of orbitals often changes a share by 10 to 60% of itself, and typically moves a centre by 0.1 eV, or by 0.3 for an early metal's d and 0.7 for a metal's p."}, "notes": ["Our DFT code projects the states on free atoms' orbitals, made orthogonal by Löwdin's method, and our own script averages over energy, so counts and shares are approximate.", "A shell's centre is the mean energy of the middle 80% of its filled states, over all its element's atoms, and its marks are the means around their 10% and 90% points. Its count includes its share of the bonds, so a formally empty shell has one too.", "Energies are from the Fermi level, and states are counted down to −12 eV, or −17 for Ge 4s and Ge 4p. A shell may have gaps between its marks, so its centre is a mean and needn't be a level. Weight in a distant band can pull a mark far out, and the centre too.", "Densities of states are of both spins, and are converged to about 5%, except beside narrow peaks and in dips. Those at the Fermi level are averaged over about 0.1 eV, so beside a steep edge they take in its tail.", "The rest of the states lies in shells that aren't named, such as most elements' outer s, or in no orbital, as between the atoms. Most metals' empty p shells aren't projected on, so their neighbours' counts and shares take in part of that weight."], "structure": {"cell": {"a": 5.555, "b": 3.518, "c": 6.035, "beta": 90.27}, "sites": [["Ni", "2e", 0.006, 0.25, 0.3077], ["Pd", "2e", 0.5016, 0.25, 0.1954], ["Ge", "2e", 0.1706, 0.25, 0.9143], ["Ge", "2e", 0.7109, 0.25, 0.5803]], "relaxed_in": "r²SCAN", "starting_structure": "a calculated one from the Open Quantum Materials Database"}, "values": {"filled_shells": {"Ni 3d": {"electrons_per_atom": 8.9, "centre_eV": -2.46, "lower_mark_eV": -4.1, "upper_mark_eV": -1.3}, "Pd 4d": {"electrons_per_atom": 9.2, "centre_eV": -4.05, "lower_mark_eV": -6.0, "upper_mark_eV": -2.2}, "Ge 4s": {"electrons_per_atom": 1.5, "centre_eV": -9.04, "lower_mark_eV": -11.5, "upper_mark_eV": -3.1}, "Ge 4p": {"electrons_per_atom": 2.7, "centre_eV": -3.98, "lower_mark_eV": -7.9, "upper_mark_eV": -1.1}}, "states_at_the_fermi_level_per_eV_per_atom": 0.35, "mean_states_per_eV_per_atom_in_ranges_from_the_fermi_level": {"−1.5 to 0 eV": 0.42, "−0.3 to 0 eV": 0.3, "0 to 0.3 eV": 0.35, "0 to 1.5 eV": 0.35}, "shares_at_the_fermi_level_percent": {"Ge 4p": 38, "Ni 3d": 35, "Pd 4d": 12, "Ge 4s": 11, "the rest": 5}, "states_at_the_fermi_level_per_eV_per_atom_of_its_element": {"Ni 3d": 0.49, "Pd 4d": 0.16, "Ge 4s": 0.075, "Ge 4p": 0.27}}, "ground_state": {"method": "r²SCAN", "program": "our DFT code", "energy_above_hull_meV_per_atom": 16, "magnetic_order": "none"}, "notes_on_the_results": {"notes": ["Within 1.5 eV of the Fermi level the density of states, per eV and atom and averaged over about 0.1 eV, is highest (0.67) at the lower end of that range. Within 1.5 eV of the Fermi level it is lowest (0.27) at −0.25 eV."]}, "run_times": {"this_property": ["Our DFT code, r²SCAN single point with density of states (8 atoms, 420 k-points, 2,508-point k-mesh for the density of states): 24 s on 16 vCPUs (AMD EPYC)."]}}